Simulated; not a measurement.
{"formula": "CrNi2Cu", "space_group": "P4/mmm", "property": "optical response and colour of a metal", "method": {"name": "r²SCAN", "program": "dft", "known_error": "In our tests on 21 metals, its reflectance near 633 nm missed the measured one by 4 percentage points in the median, but by 19 to 28 in copper, TiN and AuAl₂, and in an earlier test by 38 in VN."}, "notes": ["The spectrum is that of independent particles, without local fields or spin–orbit coupling. The free electrons' damping isn't calculated, but taken as 0.1 eV. The transitions between bands are smeared by 0.1 eV, and their lifetimes, which would smooth peaks and dips, are left out.", "A reflectance is a flat surface's at normal incidence, and the colour is that of its mirror reflection in daylight. They and ε are means over polarisations. The film is free-standing and has that mean ε, and the sunlight is AM1.5G. The sphere is far smaller than the wavelength, and a value for a range is a mean over photon energy. The dip is the lowest clear local minimum from 390 to 750 nm, and its place is only rough.", "r²SCAN puts the filled d bands of Cu too high, so any transitions from them begin too low, in a true metal by some tenths of an eV. These are the figures of the magnetic order that is given, and can change much with that order. The plasma energy and colour can be far off if the moments are false.", "The lowest plasmon is taken as the first energy at which ε₁ rises through zero with an ε₂ under 2, or under 5 if that zero is sharp. The strongest peak of energy loss can lie far higher. Over 8 eV ε₁ often grazes zero, so the plasmon can be many eV wide, and another zero could have counted. Its energy hasn't been tested against measurement.", "The remaining notes are on the crystal's structure and ground state.", "r²SCAN puts the magnetic metals Cr, Fe and Co too low in energy beside many of their compounds, so one that has been made can seem unstable, most of all where that element is among its competing phases.", "r²SCAN can give a metal moments that are too large, or that the real one lacks, and can choose the wrong order."], "structure": {"cell": {"a": 2.527, "c": 7.029}, "sites": [["Cr", "1a", 0, 0, 0], ["Ni", "2h", 0.5, 0.5, 0.2534], ["Cu", "1b", 0, 0, 0.5]], "relaxed_in": "r²SCAN", "starting_structure": "a calculated one from the Alexandria database"}, "values": {"unscreened_plasma_energy_of_free_electrons_eV": 3.19, "least_unscreened_plasma_energy_over_polarisations_eV": 2.86, "polarisation_of_plasmon_and_onset": "across c", "lowest_plasmon_eV": 11.98, "interband_onset_eV": null, "reflectance_percent": {"450 nm": 64, "550 nm": 64, "633 nm": 69, "650 nm": 69}, "permittivity_at_633_nm": {"ε1": -13, "ε2": 30}, "dip_in_reflectance": {"wavelength_nm": 480, "reflectance_percent": 63}, "interband_ε2": {"0.5 eV": 82, "0.75 eV": 88, "1 eV": 66, "1.25 eV": 54, "1.5 eV": 43, "2 eV": 29, "3 eV": 17, "5 eV": 6.8}, "plasmonic_quality_−ε1/ε2_at_633_nm": 0.42, "colour_CIELAB": {"L*": 84, "a*": 2, "b*": 1, "C*": 2}, "sunlight_absorbed_by_an_opaque_piece_percent": 32, "daylight_through_a_10_nm_film_percent": 16, "width_of_hyperbolic_range_eV": 0.0, "absorption_of_a_small_sphere_in_water_um2_per_um3": {"400 to 700 nm": 11, "700 to 1350 nm": 3.0}, "mean_interband_ε2_from_800_to_2500_nm": 66}, "ground_state": {"method": "r²SCAN", "program": "dft", "energy_above_hull_meV_per_atom": 23, "magnetic_order": "antiferromagnetic"}, "notes_on_the_results": {"notes": ["The free electrons' plasma energy is 3.19 eV (3.3 across c and 2.9 along c). The plasmon is given for light polarised across c, where the crystal conducts best. That polarisation's ε₁ first rises through zero at 0.39 eV, but with an ε₂ of 100 that is too damped to count as a plasmon. The lowest zero that is sharp, or has little loss, is the plasmon at 11.98 eV.", "For light polarised across c, the ε₂ of the transitions between bands is already over 1 at 0.3 eV, the lowest energy that is looked at, so no onset is given. A clear window, in which it stays under 1 just above the plasmon, is looked for only where the plasmon lies under 5 eV.", "At 633 nm, depending on the polarisation, it reflects 67% across c and 73% along c, a contrast of 6 points.", "The absorption of a small sphere of it in water has no strong, clear peak between 0.5 and 5 eV, but rises to 78 μm² per μm³ by 5 eV. The sphere's plasmon needs ε₁ near −3.5 and a small ε₂.", "From 0.84 eV to 1.17 eV, ε₁ is negative for one polarisation and positive for another, and that is the widest of several such stretches. But to count as hyperbolic it has to be larger in size than ε₂ in both, and no such range is 0.05 eV wide. Within that stretch it comes nearest at 1.04 eV, where ε is −12 + 56i across c and 20 + 80i along c."]}, "run_times": {"this_property": ["r²SCAN single point with independent-particle optics (8 atoms, 1,125 k-points, 130 bands, k·p interpolation between the k-points, spin-polarised): 4.5 min on 4 vCPUs (AMD EPYC)."]}}